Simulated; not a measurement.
{"series": "The Au–Hf system: Hall coefficients", "what_changes": "the structure, and the share of Hf where the formulas differ", "about": "These values are gathered from the members' own records, and the series may have further members that aren't given here. A pair of members is compared in the methods that have both. The methods disagree on it if two put it in opposite orders, each by more than any stated margin, and it's otherwise too close to tell if one is within that margin. Signs are counted likewise. A percentage is null where the mean size is within the margin. Agreement between methods doesn't show that they're right.", "quantities": [{"quantity": "the mean weak-field Hall coefficient at 295 K, for equal mean free paths, in 1e-10 m³/C", "methods_and_checks": ["Plane-wave PAW DFT, on perfect crystals at zero pressure, some of which may really be disordered, or stable only at another pressure or temperature. The main method is r²SCAN. Every method takes the main one's 0 K lattice. The transport is semiclassical, and the scattering isn't calculated: all states are assumed to have equal paths. The mean is a third of the Hall tensor's trace, and is negative for electrons. Our Hall coefficients missed their lab check, which was fixed beforehand for equal paths. In 15 nonmagnetic compounds at room temperature, two of them silicides and none an aluminide, the main method's differed from the measured ones by a median 59%, with one sign wrong, and 5 of 14 elements' signs were wrong too. For equal times the compounds' differed by 57%, with no sign wrong. With the phonons' own scattering they differed by 39%, with no sign wrong, in the 14 that gave a value. Most of the measurements are of films or were read off figures, and three doubtful ones were left out. Other studies of three of our worst misses, which we looked for only afterwards, differ from those used by up to tenfold and lie nearer to ours, so these figures may overstate our errors up to twofold."], "members": [{"member": "HfAu3 (Pmmn)", "note": "In HSE06 the program warned of a possible lower state, with a gap or unpaired spins, though true metals can get that warning too. None was searched for. For a field along at least one axis, the Hall coefficient's sign depends on the scattering. In r²SCAN its bands' parts of the mean Hall coefficient for equal paths nearly cancel, so unequal scattering could change even its sign. In r²SCAN its ρλ differs 2.3-fold between directions, so a polycrystal's Hall coefficient can lie far from this mean.", "r²SCAN": -0.131, "PBEsol": -0.133, "LAK": -0.264, "HSE06": -0.056, "r²SCAN with spin–orbit coupling": -0.401}, {"member": "HfAu (P4/nmm)", "note": "In HSE06 the program warned of a possible lower state, with a gap or unpaired spins, though true metals can get that warning too. None was searched for. For a field along at least one axis, the Hall coefficient's sign depends on the scattering.", "r²SCAN": 0.655, "PBEsol": 0.987, "LAK": 1.23, "HSE06": 1.05, "r²SCAN with spin–orbit coupling": 1.04}, {"member": "Hf2Au (I4/mmm)", "r²SCAN": 5.86, "PBEsol": 5.09, "LAK": 6.46, "HSE06": 6.31, "r²SCAN with spin–orbit coupling": 6.06}], "agreement": {"margin": 0.05, "all methods": {"on_each_member's_sign": {"agree": 3, "disagree": 0}, "on_each_pair's_order": {"agree": 3, "disagree": 0}}, "PBEsol against r²SCAN": {"on_each_member's_sign": {"agree": 3, "disagree": 0}, "on_each_pair's_order": {"agree": 3, "disagree": 0}, "mean_difference": -0.147, "mean_absolute_difference_as_percent_of_the_mean_size": 16.6, "mean_absolute_difference_in_changes_between_members_as_percent_of_their_mean_size": 18.4}, "LAK against r²SCAN": {"on_each_member's_sign": {"agree": 3, "disagree": 0}, "on_each_pair's_order": {"agree": 3, "disagree": 0}, "mean_difference": 0.347, "mean_absolute_difference_as_percent_of_the_mean_size": 19.7, "mean_absolute_difference_in_changes_between_members_as_percent_of_their_mean_size": 12.2}, "HSE06 against r²SCAN": {"on_each_member's_sign": {"agree": 3, "disagree": 0}, "on_each_pair's_order": {"agree": 3, "disagree": 0}, "mean_difference": 0.307, "mean_absolute_difference_as_percent_of_the_mean_size": 13.8, "mean_absolute_difference_in_changes_between_members_as_percent_of_their_mean_size": 6.3}, "r²SCAN with spin–orbit coupling against r²SCAN": {"on_each_member's_sign": {"agree": 3, "disagree": 0}, "on_each_pair's_order": {"agree": 3, "disagree": 0}, "mean_difference": 0.105, "mean_absolute_difference_as_percent_of_the_mean_size": 12.9, "mean_absolute_difference_in_changes_between_members_as_percent_of_their_mean_size": 10.9}}}, {"quantity": "the mean weak-field Hall coefficient at 295 K, for equal relaxation times, in 1e-10 m³/C", "methods_and_checks": ["Plane-wave PAW DFT, on perfect crystals at zero pressure, some of which may really be disordered, or stable only at another pressure or temperature. The main method is r²SCAN. Every method takes the main one's 0 K lattice. The transport is semiclassical, and the scattering isn't calculated: all states are assumed to have equal times. The mean is a third of the Hall tensor's trace, and is negative for electrons. Our Hall coefficients missed their lab check, which was fixed beforehand for equal paths. In 15 nonmagnetic compounds at room temperature, two of them silicides and none an aluminide, the main method's differed from the measured ones by a median 59%, with one sign wrong, and 5 of 14 elements' signs were wrong too. For equal times the compounds' differed by 57%, with no sign wrong. With the phonons' own scattering they differed by 39%, with no sign wrong, in the 14 that gave a value. Most of the measurements are of films or were read off figures, and three doubtful ones were left out. Other studies of three of our worst misses, which we looked for only afterwards, differ from those used by up to tenfold and lie nearer to ours, so these figures may overstate our errors up to twofold."], "members": [{"member": "HfAu3 (Pmmn)", "note": "In HSE06 the program warned of a possible lower state, with a gap or unpaired spins, though true metals can get that warning too. None was searched for. For a field along at least one axis, the Hall coefficient's sign depends on the scattering. In r²SCAN its bands' parts of the mean Hall coefficient for equal paths nearly cancel, so unequal scattering could change even its sign. In r²SCAN its ρλ differs 2.3-fold between directions, so a polycrystal's Hall coefficient can lie far from this mean.", "r²SCAN": -2.1, "PBEsol": -2.08, "LAK": -2.1, "HSE06": -1.84, "r²SCAN with spin–orbit coupling": -2.01}, {"member": "HfAu (P4/nmm)", "note": "In HSE06 the program warned of a possible lower state, with a gap or unpaired spins, though true metals can get that warning too. None was searched for. For a field along at least one axis, the Hall coefficient's sign depends on the scattering.", "r²SCAN": 0.039, "PBEsol": -0.16, "LAK": 0.458, "HSE06": 0.293, "r²SCAN with spin–orbit coupling": 0.339}, {"member": "Hf2Au (I4/mmm)", "r²SCAN": 6.32, "PBEsol": 6.23, "LAK": 6.33, "HSE06": 6.35, "r²SCAN with spin–orbit coupling": 6.36}], "agreement": {"margin": 0.05, "all methods": {"on_each_member's_sign": {"agree": 2, "disagree": 1}, "on_each_pair's_order": {"agree": 3, "disagree": 0}}, "PBEsol against r²SCAN": {"on_each_member's_sign": {"agree": 2, "disagree": 0, "too_close_to_tell": 1}, "on_each_pair's_order": {"agree": 3, "disagree": 0}, "mean_difference": -0.0897, "mean_absolute_difference_as_percent_of_the_mean_size": 3.7, "mean_absolute_difference_in_changes_between_members_as_percent_of_their_mean_size": 2.6}, "LAK against r²SCAN": {"on_each_member's_sign": {"agree": 2, "disagree": 0, "too_close_to_tell": 1}, "on_each_pair's_order": {"agree": 3, "disagree": 0}, "mean_difference": 0.143, "mean_absolute_difference_as_percent_of_the_mean_size": 5.1, "mean_absolute_difference_in_changes_between_members_as_percent_of_their_mean_size": 5.0}, "HSE06 against r²SCAN": {"on_each_member's_sign": {"agree": 2, "disagree": 0, "too_close_to_tell": 1}, "on_each_pair's_order": {"agree": 3, "disagree": 0}, "mean_difference": 0.181, "mean_absolute_difference_as_percent_of_the_mean_size": 6.4, "mean_absolute_difference_in_changes_between_members_as_percent_of_their_mean_size": 2.7}, "r²SCAN with spin–orbit coupling against r²SCAN": {"on_each_member's_sign": {"agree": 2, "disagree": 0, "too_close_to_tell": 1}, "on_each_pair's_order": {"agree": 3, "disagree": 0}, "mean_difference": 0.143, "mean_absolute_difference_as_percent_of_the_mean_size": 5.1, "mean_absolute_difference_in_changes_between_members_as_percent_of_their_mean_size": 3.1}}}, {"quantity": "the mean weak-field Hall coefficient at 295 K, for the phonons' own scattering, in 1e-10 m³/C", "methods_and_checks": ["Plane-wave PAW DFT, on perfect crystals at zero pressure, some of which may really be disordered, or stable only at another pressure or temperature. The main method is r²SCAN. The linearised Boltzmann equation was solved at 295 K, at each functional's own 0 K lattice and without spin–orbit coupling, with harmonic phonons and their couplings from density-functional perturbation theory. It leaves out thermal expansion, anharmonicity, defects and all other scattering. The mean is a third of the Hall tensor's trace, and is negative for electrons. Our Hall coefficients missed their lab check, which was fixed beforehand for equal paths. In 15 nonmagnetic compounds at room temperature, two of them silicides and none an aluminide, the main method's differed from the measured ones by a median 59%, with one sign wrong, and 5 of 14 elements' signs were wrong too. For equal times the compounds' differed by 57%, with no sign wrong. With the phonons' own scattering they differed by 39%, with no sign wrong, in the 14 that gave a value. Most of the measurements are of films or were read off figures, and three doubtful ones were left out. Other studies of three of our worst misses, which we looked for only afterwards, differ from those used by up to tenfold and lie nearer to ours, so these figures may overstate our errors up to twofold."], "members": [{"member": "HfAu3 (Pmmn)", "note": "In HSE06 the program warned of a possible lower state, with a gap or unpaired spins, though true metals can get that warning too. None was searched for. In r²SCAN its ρλ differs 2.3-fold between directions, so a polycrystal's Hall coefficient can lie far from this mean.", "r²SCAN": -2.01}, {"member": "HfAu (P4/nmm)", "note": "In HSE06 the program warned of a possible lower state, with a gap or unpaired spins, though true metals can get that warning too. None was searched for.", "r²SCAN": 0.564, "PBEsol": 0.464, "RPBE": 0.467}, {"member": "Hf2Au (I4/mmm)", "r²SCAN": 11.4, "PBEsol": 9.58, "RPBE": 12.1}], "agreement": {"margin": 0.05, "all methods": {"on_each_member's_sign": {"agree": 2, "disagree": 0}, "on_each_pair's_order": {"agree": 1, "disagree": 0}}, "PBEsol against r²SCAN": {"on_each_member's_sign": {"agree": 2, "disagree": 0}, "on_each_pair's_order": {"agree": 1, "disagree": 0}, "mean_difference": -0.96, "mean_absolute_difference_as_percent_of_the_mean_size": 16.0, "mean_absolute_difference_in_changes_between_members_as_percent_of_their_mean_size": 15.9}, "RPBE against r²SCAN": {"on_each_member's_sign": {"agree": 2, "disagree": 0}, "on_each_pair's_order": {"agree": 1, "disagree": 0}, "mean_difference": 0.301, "mean_absolute_difference_as_percent_of_the_mean_size": 6.7, "mean_absolute_difference_in_changes_between_members_as_percent_of_their_mean_size": 7.4}}}, {"quantity": "the transverse magnetoresistance at 295 K, in 10 T and for a path of 10 nm, in %", "methods_and_checks": ["Plane-wave PAW DFT, on perfect crystals at zero pressure, some of which may really be disordered, or stable only at another pressure or temperature. The main method is r²SCAN. Every method takes the main one's 0 K lattice. The transport is semiclassical, and the scattering isn't calculated: all states are assumed to have equal paths. It's a mean over three axes at right angles, and has no lab check."], "members": [{"member": "HfAu3 (Pmmn)", "note": "In HSE06 the program warned of a possible lower state, with a gap or unpaired spins, though true metals can get that warning too. None was searched for.", "r²SCAN": 1.8, "PBEsol": 1.8, "LAK": 1.8, "HSE06": 1.7, "r²SCAN with spin–orbit coupling": 1.9}, {"member": "HfAu (P4/nmm)", "note": "In HSE06 the program warned of a possible lower state, with a gap or unpaired spins, though true metals can get that warning too. None was searched for.", "r²SCAN": 0.44, "PBEsol": 0.6, "LAK": 0.38, "HSE06": 0.4, "r²SCAN with spin–orbit coupling": 0.64}, {"member": "Hf2Au (I4/mmm)", "r²SCAN": 0.64, "PBEsol": 0.69, "LAK": 0.76, "HSE06": 0.7, "r²SCAN with spin–orbit coupling": 0.68}], "agreement": {"margin": 0.01, "all methods": {"on_each_member's_sign": {"agree": 3, "disagree": 0}, "on_each_pair's_order": {"agree": 3, "disagree": 0}}, "PBEsol against r²SCAN": {"on_each_member's_sign": {"agree": 3, "disagree": 0}, "on_each_pair's_order": {"agree": 3, "disagree": 0}, "mean_difference": 0.07, "mean_absolute_difference_as_percent_of_the_mean_size": 7.3, "mean_absolute_difference_in_changes_between_members_as_percent_of_their_mean_size": 11.8}, "LAK against r²SCAN": {"on_each_member's_sign": {"agree": 3, "disagree": 0}, "on_each_pair's_order": {"agree": 3, "disagree": 0}, "mean_difference": 0.02, "mean_absolute_difference_as_percent_of_the_mean_size": 6.2, "mean_absolute_difference_in_changes_between_members_as_percent_of_their_mean_size": 13.2}, "HSE06 against r²SCAN": {"on_each_member's_sign": {"agree": 3, "disagree": 0}, "on_each_pair's_order": {"agree": 3, "disagree": 0}, "mean_difference": -0.0267, "mean_absolute_difference_as_percent_of_the_mean_size": 6.9, "mean_absolute_difference_in_changes_between_members_as_percent_of_their_mean_size": 11.8}, "r²SCAN with spin–orbit coupling against r²SCAN": {"on_each_member's_sign": {"agree": 3, "disagree": 0}, "on_each_pair's_order": {"agree": 3, "disagree": 0}, "mean_difference": 0.113, "mean_absolute_difference_as_percent_of_the_mean_size": 11.8, "mean_absolute_difference_in_changes_between_members_as_percent_of_their_mean_size": 11.8}}}]}